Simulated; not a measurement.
{"series": "On ZnF₂(110), one Zn atom takes one Cl after another", "what_changes": "their number", "about": "These values are gathered from the members' own records, and the series may have further members that aren't given here. A pair of members is compared in the methods that have both. The methods disagree on it if two put it in opposite orders, each by more than any stated margin, and it's otherwise too close to tell if one is within that margin. Signs are counted likewise. A percentage is null where the mean size is within the margin. Agreement between methods doesn't show that they're right.", "quantities": [{"quantity": "the energy to take up the last ligand from its acid, in eV", "methods_and_checks": ["A model of a step in thermal atomic layer etching. Materials and reagents are varied systematically, so this pair needn't be a known or workable etch. Each value is the energy of its equation's right side less the left, so a large positive one is a very unfavourable step. What isn't in square brackets is a gas. Each gas is the one written molecule, though some would condense or form dimers, as those of Al and Ga do strongly. Plane-wave PAW DFT, with no zero-point terms. Learned potentials proposed the structures, r²SCAN+rVV10 converged them, and any other method is a single point on those. RPBE has no dispersion term, so can put a state that dispersion binds, as it does a large adsorbed molecule, far too high. This sort missed our check against the temperatures at which chlorosilanes and TiCl₄ begin to etch fluoride powders, which tests only an order. Over 17 cases, the energy of an atom's whole removal from one flat face in r²SCAN+rVV10 put 28 of 38 like pairs (74%) in the measured order, where the mark was 75% and chance gives 50%. Those cases rest on seven slabs, and no other ligand or sort of surface was tested. With two or more ligands on the atom, one search alone can miss a far lower form. "], "members": [{"member": "1", "note": "[surface] + HCl → [Zn with 1 Cl] + HF.", "r²SCAN+rVV10": -0.25, "HSE06-D3(BJ)": -0.3, "rev-vdW-DF2": -0.29, "RPBE": -0.08, "ωB97M-V": -0.29}, {"member": "2", "note": "[Zn with 1 Cl] + HCl → [Zn with 2 Cl] + HF.", "r²SCAN+rVV10": -0.3, "HSE06-D3(BJ)": -0.38, "rev-vdW-DF2": -0.26, "RPBE": 0.03, "ωB97M-V": -0.27}], "agreement": {"margin": 0.03, "all methods but RPBE": {"on_each_member's_sign": {"agree": 2, "disagree": 0}, "on_each_pair's_order": {"agree": 0, "disagree": 0, "too_close_to_tell": 1}}, "all methods": {"on_each_member's_sign": {"agree": 1, "disagree": 0, "too_close_to_tell": 1}, "on_each_pair's_order": {"agree": 0, "disagree": 1}}, "HSE06-D3(BJ) against r²SCAN+rVV10": {"on_each_member's_sign": {"agree": 2, "disagree": 0}, "on_each_pair's_order": {"agree": 1, "disagree": 0}, "mean_difference": -0.065, "mean_absolute_difference_as_percent_of_the_mean_size": 23.6, "mean_absolute_difference_in_changes_between_members_as_percent_of_their_mean_size": 60.0}, "rev-vdW-DF2 against r²SCAN+rVV10": {"on_each_member's_sign": {"agree": 2, "disagree": 0}, "on_each_pair's_order": {"agree": 0, "disagree": 0, "too_close_to_tell": 1}, "mean_difference": 0.0, "mean_absolute_difference_as_percent_of_the_mean_size": 14.5, "mean_absolute_difference_in_changes_between_members_as_percent_of_their_mean_size": 160.0}, "ωB97M-V against r²SCAN+rVV10": {"on_each_member's_sign": {"agree": 2, "disagree": 0}, "on_each_pair's_order": {"agree": 0, "disagree": 0, "too_close_to_tell": 1}, "mean_difference": -0.005, "mean_absolute_difference_as_percent_of_the_mean_size": 12.7, "mean_absolute_difference_in_changes_between_members_as_percent_of_their_mean_size": 140.0}, "RPBE against r²SCAN+rVV10": {"on_each_member's_sign": {"agree": 1, "disagree": 0, "too_close_to_tell": 1}, "on_each_pair's_order": {"agree": 0, "disagree": 1}, "mean_difference": 0.25, "mean_absolute_difference_as_percent_of_the_mean_size": 90.9, "mean_absolute_difference_in_changes_between_members_as_percent_of_their_mean_size": 320.0}}}, {"quantity": "the energy for the atom to leave with its ligands, in eV", "methods_and_checks": ["A model of a step in thermal atomic layer etching. Materials and reagents are varied systematically, so this pair needn't be a known or workable etch. Each value is the energy of its equation's right side less the left, so a large positive one is a very unfavourable step. What isn't in square brackets is a gas. Each gas is the one written molecule, though some would condense or form dimers, as those of Al and Ga do strongly. Plane-wave PAW DFT, with no zero-point terms. Learned potentials proposed the structures, r²SCAN+rVV10 converged them, and any other method is a single point on those. RPBE has no dispersion term, so can put a state that dispersion binds, as it does a large adsorbed molecule, far too high. This sort missed our check against the temperatures at which chlorosilanes and TiCl₄ begin to etch fluoride powders, which tests only an order. Over 17 cases, the energy of an atom's whole removal from one flat face in r²SCAN+rVV10 put 28 of 38 like pairs (74%) in the measured order, where the mark was 75% and chance gives 50%. Those cases rest on seven slabs, and no other ligand or sort of surface was tested. With two or more ligands on the atom, one search alone can miss a far lower form. "], "members": [{"member": "1", "note": "[Zn with 1 Cl] → [vacancy] + ZnFCl. In r²SCAN+rVV10 the vacancy can heal by 0.7 eV.", "r²SCAN+rVV10": 3.61, "HSE06-D3(BJ)": 3.16, "rev-vdW-DF2": 2.76, "RPBE": 1.29, "ωB97M-V": 3.45}, {"member": "2", "note": "[Zn with 2 Cl] → [vacancy] + ZnCl₂. In r²SCAN+rVV10 the vacancy can heal by 0.7 eV.", "r²SCAN+rVV10": 3.27, "HSE06-D3(BJ)": 2.82, "rev-vdW-DF2": 2.43, "RPBE": 0.66, "ωB97M-V": 3.06}], "agreement": {"margin": 0.03, "all methods but RPBE": {"on_each_member's_sign": {"agree": 2, "disagree": 0}, "on_each_pair's_order": {"agree": 1, "disagree": 0}}, "all methods": {"on_each_member's_sign": {"agree": 2, "disagree": 0}, "on_each_pair's_order": {"agree": 1, "disagree": 0}}, "HSE06-D3(BJ) against r²SCAN+rVV10": {"on_each_member's_sign": {"agree": 2, "disagree": 0}, "on_each_pair's_order": {"agree": 1, "disagree": 0}, "mean_difference": -0.45, "mean_absolute_difference_as_percent_of_the_mean_size": 13.1, "mean_absolute_difference_in_changes_between_members_as_percent_of_their_mean_size": 0.0}, "rev-vdW-DF2 against r²SCAN+rVV10": {"on_each_member's_sign": {"agree": 2, "disagree": 0}, "on_each_pair's_order": {"agree": 1, "disagree": 0}, "mean_difference": -0.845, "mean_absolute_difference_as_percent_of_the_mean_size": 24.6, "mean_absolute_difference_in_changes_between_members_as_percent_of_their_mean_size": 2.9}, "ωB97M-V against r²SCAN+rVV10": {"on_each_member's_sign": {"agree": 2, "disagree": 0}, "on_each_pair's_order": {"agree": 1, "disagree": 0}, "mean_difference": -0.185, "mean_absolute_difference_as_percent_of_the_mean_size": 5.4, "mean_absolute_difference_in_changes_between_members_as_percent_of_their_mean_size": 14.7}, "RPBE against r²SCAN+rVV10": {"on_each_member's_sign": {"agree": 2, "disagree": 0}, "on_each_pair's_order": {"agree": 1, "disagree": 0}, "mean_difference": -2.46, "mean_absolute_difference_as_percent_of_the_mean_size": 71.7, "mean_absolute_difference_in_changes_between_members_as_percent_of_their_mean_size": 85.3}}}, {"quantity": "the energy of the whole removal from this site, in eV", "methods_and_checks": ["A model of a step in thermal atomic layer etching. Materials and reagents are varied systematically, so this pair needn't be a known or workable etch. Each value is the energy of its equation's right side less the left, so a large positive one is a very unfavourable step. What isn't in square brackets is a gas. Each gas is the one written molecule, though some would condense or form dimers, as those of Al and Ga do strongly. Plane-wave PAW DFT, with no zero-point terms. Learned potentials proposed the structures, r²SCAN+rVV10 converged them, and any other method is a single point on those. RPBE has no dispersion term, so can put a state that dispersion binds, as it does a large adsorbed molecule, far too high. This sort missed our check against the temperatures at which chlorosilanes and TiCl₄ begin to etch fluoride powders, which tests only an order. Over 17 cases, the energy of an atom's whole removal from one flat face in r²SCAN+rVV10 put 28 of 38 like pairs (74%) in the measured order, where the mark was 75% and chance gives 50%. Those cases rest on seven slabs, and no other ligand or sort of surface was tested. With two or more ligands on the atom, one search alone can miss a far lower form. "], "members": [{"member": "1", "note": "[surface] + HCl → [vacancy] + ZnFCl + HF. In r²SCAN+rVV10 the vacancy can heal by 0.7 eV.", "r²SCAN+rVV10": 3.36, "HSE06-D3(BJ)": 2.86, "rev-vdW-DF2": 2.48, "RPBE": 1.2, "ωB97M-V": 3.17}, {"member": "2", "note": "[surface] + 2 HCl → [vacancy] + ZnCl₂ + 2 HF. In r²SCAN+rVV10 the vacancy can heal by 0.7 eV.", "r²SCAN+rVV10": 2.72, "HSE06-D3(BJ)": 2.14, "rev-vdW-DF2": 1.88, "RPBE": 0.61, "ωB97M-V": 2.5}], "agreement": {"margin": 0.03, "all methods but RPBE": {"on_each_member's_sign": {"agree": 2, "disagree": 0}, "on_each_pair's_order": {"agree": 1, "disagree": 0}}, "all methods": {"on_each_member's_sign": {"agree": 2, "disagree": 0}, "on_each_pair's_order": {"agree": 1, "disagree": 0}}, "HSE06-D3(BJ) against r²SCAN+rVV10": {"on_each_member's_sign": {"agree": 2, "disagree": 0}, "on_each_pair's_order": {"agree": 1, "disagree": 0}, "mean_difference": -0.54, "mean_absolute_difference_as_percent_of_the_mean_size": 17.8, "mean_absolute_difference_in_changes_between_members_as_percent_of_their_mean_size": 12.5}, "rev-vdW-DF2 against r²SCAN+rVV10": {"on_each_member's_sign": {"agree": 2, "disagree": 0}, "on_each_pair's_order": {"agree": 1, "disagree": 0}, "mean_difference": -0.86, "mean_absolute_difference_as_percent_of_the_mean_size": 28.3, "mean_absolute_difference_in_changes_between_members_as_percent_of_their_mean_size": 6.2}, "ωB97M-V against r²SCAN+rVV10": {"on_each_member's_sign": {"agree": 2, "disagree": 0}, "on_each_pair's_order": {"agree": 1, "disagree": 0}, "mean_difference": -0.205, "mean_absolute_difference_as_percent_of_the_mean_size": 6.7, "mean_absolute_difference_in_changes_between_members_as_percent_of_their_mean_size": 4.7}, "RPBE against r²SCAN+rVV10": {"on_each_member's_sign": {"agree": 2, "disagree": 0}, "on_each_pair's_order": {"agree": 1, "disagree": 0}, "mean_difference": -2.14, "mean_absolute_difference_as_percent_of_the_mean_size": 70.2, "mean_absolute_difference_in_changes_between_members_as_percent_of_their_mean_size": 7.8}}}, {"quantity": "the energy of the whole removal from the bulk crystal, in eV", "methods_and_checks": ["A model of a step in thermal atomic layer etching. Materials and reagents are varied systematically, so this pair needn't be a known or workable etch. Each value is the energy of its equation's right side less the left, so a large positive one is a very unfavourable step. What isn't in square brackets is a gas. Each gas is the one written molecule, though some would condense or form dimers, as those of Al and Ga do strongly. Plane-wave PAW DFT, with no zero-point terms. Learned potentials proposed the structures, r²SCAN+rVV10 converged them, and any other method is a single point on those. RPBE has no dispersion term, so can put a state that dispersion binds, as it does a large adsorbed molecule, far too high. This sort missed our check against the temperatures at which chlorosilanes and TiCl₄ begin to etch fluoride powders, which tests only an order. Over 17 cases, the energy of an atom's whole removal from one flat face in r²SCAN+rVV10 put 28 of 38 like pairs (74%) in the measured order, where the mark was 75% and chance gives 50%. Those cases rest on seven slabs, and no other ligand or sort of surface was tested. With two or more ligands on the atom, one search alone can miss a far lower form. "], "members": [{"member": "1", "note": "[Zn's share of the crystal] + HCl → ZnFCl + HF.", "r²SCAN+rVV10": 2.18, "HSE06-D3(BJ)": 1.85, "rev-vdW-DF2": 1.55, "RPBE": 0.65, "ωB97M-V": 2.04}, {"member": "2", "note": "[Zn's share of the crystal] + 2 HCl → ZnCl₂ + 2 HF.", "r²SCAN+rVV10": 1.54, "HSE06-D3(BJ)": 1.13, "rev-vdW-DF2": 0.96, "RPBE": 0.05, "ωB97M-V": 1.37}], "agreement": {"margin": 0.03, "all methods but RPBE": {"on_each_member's_sign": {"agree": 2, "disagree": 0}, "on_each_pair's_order": {"agree": 1, "disagree": 0}}, "all methods": {"on_each_member's_sign": {"agree": 2, "disagree": 0}, "on_each_pair's_order": {"agree": 1, "disagree": 0}}, "HSE06-D3(BJ) against r²SCAN+rVV10": {"on_each_member's_sign": {"agree": 2, "disagree": 0}, "on_each_pair's_order": {"agree": 1, "disagree": 0}, "mean_difference": -0.37, "mean_absolute_difference_as_percent_of_the_mean_size": 19.9, "mean_absolute_difference_in_changes_between_members_as_percent_of_their_mean_size": 12.5}, "rev-vdW-DF2 against r²SCAN+rVV10": {"on_each_member's_sign": {"agree": 2, "disagree": 0}, "on_each_pair's_order": {"agree": 1, "disagree": 0}, "mean_difference": -0.605, "mean_absolute_difference_as_percent_of_the_mean_size": 32.5, "mean_absolute_difference_in_changes_between_members_as_percent_of_their_mean_size": 7.8}, "ωB97M-V against r²SCAN+rVV10": {"on_each_member's_sign": {"agree": 2, "disagree": 0}, "on_each_pair's_order": {"agree": 1, "disagree": 0}, "mean_difference": -0.155, "mean_absolute_difference_as_percent_of_the_mean_size": 8.3, "mean_absolute_difference_in_changes_between_members_as_percent_of_their_mean_size": 4.7}, "RPBE against r²SCAN+rVV10": {"on_each_member's_sign": {"agree": 2, "disagree": 0}, "on_each_pair's_order": {"agree": 1, "disagree": 0}, "mean_difference": -1.51, "mean_absolute_difference_as_percent_of_the_mean_size": 81.2, "mean_absolute_difference_in_changes_between_members_as_percent_of_their_mean_size": 6.3}}}, {"quantity": "the energy to take up the last ligand from another reagent, in eV", "methods_and_checks": ["A model of a step in thermal atomic layer etching. Materials and reagents are varied systematically, so this pair needn't be a known or workable etch. Each value is the energy of its equation's right side less the left, so a large positive one is a very unfavourable step. What isn't in square brackets is a gas. Each gas is the one written molecule, though some would condense or form dimers, as those of Al and Ga do strongly. Plane-wave PAW DFT, with no zero-point terms. Learned potentials proposed the structures, r²SCAN+rVV10 converged them, and any other method is a single point on those. RPBE has no dispersion term, so can put a state that dispersion binds, as it does a large adsorbed molecule, far too high. This sort missed our check against the temperatures at which chlorosilanes and TiCl₄ begin to etch fluoride powders, which tests only an order. Over 17 cases, the energy of an atom's whole removal from one flat face in r²SCAN+rVV10 put 28 of 38 like pairs (74%) in the measured order, where the mark was 75% and chance gives 50%. Those cases rest on seven slabs, and no other ligand or sort of surface was tested. With two or more ligands on the atom, one search alone can miss a far lower form. "], "members": [{"member": "1", "note": "[surface] + SiCl₄ → [Zn with 1 Cl] + SiFCl₃.", "r²SCAN+rVV10": -0.8, "HSE06-D3(BJ)": -0.74, "rev-vdW-DF2": -0.77, "RPBE": -0.55, "ωB97M-V": -0.81}, {"member": "2", "note": "[Zn with 1 Cl] + SiCl₄ → [Zn with 2 Cl] + SiFCl₃.", "r²SCAN+rVV10": -0.85, "HSE06-D3(BJ)": -0.82, "rev-vdW-DF2": -0.74, "RPBE": -0.43, "ωB97M-V": -0.79}], "agreement": {"margin": 0.03, "all methods but RPBE": {"on_each_member's_sign": {"agree": 2, "disagree": 0}, "on_each_pair's_order": {"agree": 0, "disagree": 0, "too_close_to_tell": 1}}, "all methods": {"on_each_member's_sign": {"agree": 2, "disagree": 0}, "on_each_pair's_order": {"agree": 0, "disagree": 1}}, "HSE06-D3(BJ) against r²SCAN+rVV10": {"on_each_member's_sign": {"agree": 2, "disagree": 0}, "on_each_pair's_order": {"agree": 1, "disagree": 0}, "mean_difference": 0.045, "mean_absolute_difference_as_percent_of_the_mean_size": 5.5, "mean_absolute_difference_in_changes_between_members_as_percent_of_their_mean_size": 60.0}, "rev-vdW-DF2 against r²SCAN+rVV10": {"on_each_member's_sign": {"agree": 2, "disagree": 0}, "on_each_pair's_order": {"agree": 0, "disagree": 0, "too_close_to_tell": 1}, "mean_difference": 0.07, "mean_absolute_difference_as_percent_of_the_mean_size": 8.5, "mean_absolute_difference_in_changes_between_members_as_percent_of_their_mean_size": 160.0}, "ωB97M-V against r²SCAN+rVV10": {"on_each_member's_sign": {"agree": 2, "disagree": 0}, "on_each_pair's_order": {"agree": 0, "disagree": 0, "too_close_to_tell": 1}, "mean_difference": 0.025, "mean_absolute_difference_as_percent_of_the_mean_size": 4.2, "mean_absolute_difference_in_changes_between_members_as_percent_of_their_mean_size": 140.0}, "RPBE against r²SCAN+rVV10": {"on_each_member's_sign": {"agree": 2, "disagree": 0}, "on_each_pair's_order": {"agree": 0, "disagree": 1}, "mean_difference": 0.335, "mean_absolute_difference_as_percent_of_the_mean_size": 40.6, "mean_absolute_difference_in_changes_between_members_as_percent_of_their_mean_size": 340.0}}}, {"quantity": "the energy of the whole removal from this site by that reagent, in eV", "methods_and_checks": ["A model of a step in thermal atomic layer etching. Materials and reagents are varied systematically, so this pair needn't be a known or workable etch. Each value is the energy of its equation's right side less the left, so a large positive one is a very unfavourable step. What isn't in square brackets is a gas. Each gas is the one written molecule, though some would condense or form dimers, as those of Al and Ga do strongly. Plane-wave PAW DFT, with no zero-point terms. Learned potentials proposed the structures, r²SCAN+rVV10 converged them, and any other method is a single point on those. RPBE has no dispersion term, so can put a state that dispersion binds, as it does a large adsorbed molecule, far too high. This sort missed our check against the temperatures at which chlorosilanes and TiCl₄ begin to etch fluoride powders, which tests only an order. Over 17 cases, the energy of an atom's whole removal from one flat face in r²SCAN+rVV10 put 28 of 38 like pairs (74%) in the measured order, where the mark was 75% and chance gives 50%. Those cases rest on seven slabs, and no other ligand or sort of surface was tested. With two or more ligands on the atom, one search alone can miss a far lower form. "], "members": [{"member": "1", "note": "[surface] + SiCl₄ → [vacancy] + ZnFCl + SiFCl₃. In r²SCAN+rVV10 the vacancy can heal by 0.7 eV.", "r²SCAN+rVV10": 2.82, "HSE06-D3(BJ)": 2.42, "rev-vdW-DF2": 2.0, "RPBE": 0.74, "ωB97M-V": 2.64}, {"member": "2", "note": "[surface] + 2 SiCl₄ → [vacancy] + ZnCl₂ + 2 SiFCl₃. In r²SCAN+rVV10 the vacancy can heal by 0.7 eV.", "r²SCAN+rVV10": 1.63, "HSE06-D3(BJ)": 1.27, "rev-vdW-DF2": 0.92, "RPBE": -0.32, "ωB97M-V": 1.46}], "agreement": {"margin": 0.03, "all methods but RPBE": {"on_each_member's_sign": {"agree": 2, "disagree": 0}, "on_each_pair's_order": {"agree": 1, "disagree": 0}}, "all methods": {"on_each_member's_sign": {"agree": 1, "disagree": 1}, "on_each_pair's_order": {"agree": 1, "disagree": 0}}, "HSE06-D3(BJ) against r²SCAN+rVV10": {"on_each_member's_sign": {"agree": 2, "disagree": 0}, "on_each_pair's_order": {"agree": 1, "disagree": 0}, "mean_difference": -0.38, "mean_absolute_difference_as_percent_of_the_mean_size": 17.1, "mean_absolute_difference_in_changes_between_members_as_percent_of_their_mean_size": 3.4}, "rev-vdW-DF2 against r²SCAN+rVV10": {"on_each_member's_sign": {"agree": 2, "disagree": 0}, "on_each_pair's_order": {"agree": 1, "disagree": 0}, "mean_difference": -0.765, "mean_absolute_difference_as_percent_of_the_mean_size": 34.4, "mean_absolute_difference_in_changes_between_members_as_percent_of_their_mean_size": 9.2}, "ωB97M-V against r²SCAN+rVV10": {"on_each_member's_sign": {"agree": 2, "disagree": 0}, "on_each_pair's_order": {"agree": 1, "disagree": 0}, "mean_difference": -0.175, "mean_absolute_difference_as_percent_of_the_mean_size": 7.9, "mean_absolute_difference_in_changes_between_members_as_percent_of_their_mean_size": 0.8}, "RPBE against r²SCAN+rVV10": {"on_each_member's_sign": {"agree": 1, "disagree": 1}, "on_each_pair's_order": {"agree": 1, "disagree": 0}, "mean_difference": -2.02, "mean_absolute_difference_as_percent_of_the_mean_size": 90.6, "mean_absolute_difference_in_changes_between_members_as_percent_of_their_mean_size": 10.9}}}]}